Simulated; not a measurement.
{"formula": "Cu2HgI3Cl", "space_group": "Cm", "property": "spin–orbit splittings at the band edges", "method": {"name": "r²SCAN with spin–orbit coupling", "program": "dft", "known_error": "In our tests on 11 semiconductors with no atom heavier than tellurium, r²SCAN's split-off energies were typically 5% under the measured ones (in Carrier and Wei, arXiv:cond-mat/0403409), while its gaps are usually too narrow, and its spin splittings have had only one test against measurement (Sakano et al., arXiv:1205.3005)."}, "notes": ["The bands, and so the gap, were made self-consistent with spin–orbit coupling, with no atom moved.", "Coordinates of k are in the reciprocal axes of the conventional cell.", "The remaining notes are on the crystal's structure and ground state.", "r²SCAN binds monovalent Cu in halides too weakly against divalent Cu and the metal, by 0.3 to 0.5 eV for each Cu atom in our tests against measurement. So it makes the real CuCl, CuBr and CuI unstable, and halides with less Cu too stable.", "r²SCAN+rVV10 puts Cu's and Ag's filled d levels too high, so such a compound's gap is typically 1 to 2 eV too narrow, and can close."], "caution": "Some of these results are doubtful; see the notes after them.", "structure": {"cell": {"a": 8.296, "b": 8.268, "c": 6.204, "beta": 94.38}, "sites": [["Cu", "4b", 0, 0.2286, 0], ["Hg", "2a", 0.2786, 0, 0.4936], ["I", "2a", 0.525, 0, 0.2184], ["I", "4b", 0.2334, 0.271, 0.751], ["Cl", "2a", 1.0072, 0, 0.2104]], "relaxed_in": "r²SCAN+rVV10", "starting_structure": "a calculated one from the Open Quantum Materials Database"}, "values": {"r²SCAN_gap_without_the_coupling_eV": 0.59, "r²SCAN_gap_with_the_coupling_eV": 0.52, "valence_top_at": "near k = (0.04, 0, −0.02)", "conduction_bottom_at": "Γ", "valence_split_off_energy_eV": 0.25, "valence_spin_splitting_meV": 9, "valence_spin_splitting_coefficient_α_eV_Å": 0.13, "conduction_spin_splitting_meV": 0, "conduction_spin_splitting_coefficient_α_eV_Å": 0.29}, "ground_state": {"method": "r²SCAN+rVV10", "program": "dft", "energy_above_hull_meV_per_atom": 33, "magnetic_order": "none"}, "notes_on_the_results": {"notes": ["r²SCAN's gap with the coupling, 0.52 eV, is well under HSE06's with spin–orbit coupling, 1.31, which can make the spin splittings many times too large.", "Without the coupling, the valence edge at Γ has three levels within 115 meV. With it, the second pair of levels there lies 58 meV lower than the first, and the third 298 meV lower. That fits one threefold level which the crystal field has split, with a split-off energy of 253 meV, though the levels' orbitals weren't examined.", "Without the coupling, the conduction edge isn't a threefold level that lies clear of the other bands, so it gets no split-off energy.", "Spins at the valence edge: the band's two branches lie 9.0 meV apart. The edge lies 0.037 Å⁻¹ from Γ, where time reversal makes them meet, and 1.9 meV higher than the band there. Near Γ they part by 2αk, with a linear coefficient α of 0.13 eV Å across [2 0 3] and next to nothing along it. The spins keep mostly to one axis, roughly along [1 0 −1]. Their component along it makes up 98% of their squared length, with each direction of k weighted by its splitting squared. But the spin–orbit field that splits the branches keeps less to one axis than the spins do, since they follow it more fully along some axes than along others. The field's share, which is the largest α² over the sum of α² along α's three principal axes, is 54%, and counts as the overall share. Rashba's pattern makes up 36% of the spins' squared length, with the same weights.", "Spins at the conduction edge: the band's two branches lie within 1 meV of each other. Near Γ they part by 2αk, with a linear coefficient α of 0.29 eV Å along [0 1 0], 0.24 roughly along [1 0 −3], and next to nothing at right angles to both. The spins circle round the point at right angles to k, in Rashba's pattern. Their component along any one axis makes up at most 60% of their squared length, with each direction of k weighted by its splitting squared. Rashba's pattern makes up 97% of the spins' squared length, with the same weights."]}, "run_times": {"this_property": ["r²SCAN single point, 2 runs (7 atoms): 10 s (45 k-points) and 21 s (192 k-points) on 4 vCPUs (Intel Xeon).", "r²SCAN single point with band energies (7 atoms, 128 k-points, bands at 204 k-points): 10 s on 16 vCPUs (Intel Xeon).", "r²SCAN single point with band energies (7 atoms, 128 k-points, bands at 20 k-points): 17 s on 4 vCPUs (Intel Xeon).", "r²SCAN+SOC single point with band energies (7 atoms, 96 k-points, with a search for the band edges over many further k-points): 56 s on 16 vCPUs (Intel Xeon).", "Together these used 21 vCPU-minutes."]}}